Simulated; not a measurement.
{"formula": "Ta6AlGe", "space_group": "Pm-3", "property": "optical response and colour of a metal", "method": {"name": "r²SCAN", "program": "dft", "known_error": "In our tests on 21 metals, its reflectance near 633 nm missed the measured one by 4 percentage points in the median, but by 19 to 28 in copper, TiN and AuAl₂, and in an earlier test by 38 in VN."}, "notes": ["The spectrum is that of independent particles, without local fields or spin–orbit coupling. The free electrons' damping isn't calculated, but taken as 0.1 eV. The transitions between bands are smeared by 0.1 eV, and their lifetimes, which would smooth peaks and dips, are left out.", "A reflectance is a flat surface's at normal incidence, and the colour is that of its mirror reflection in daylight. They and ε are means over polarisations. The film is free-standing and has that mean ε, and the sunlight is AM1.5G. The sphere is far smaller than the wavelength, and a value for a range is a mean over photon energy.", "The lowest plasmon is taken as the first energy at which ε₁ rises through zero with an ε₂ under 2, or under 5 if that zero is sharp. The strongest peak of energy loss can lie far higher. Over 8 eV ε₁ often grazes zero, so the plasmon can be many eV wide, and another zero could have counted. Its energy hasn't been tested against measurement."], "values": {"unscreened_plasma_energy_of_free_electrons_eV": 4.29, "lowest_plasmon_eV": 20.06, "interband_onset_eV": null, "reflectance_percent": {"450 nm": 55, "550 nm": 57, "633 nm": 56, "650 nm": 56}, "permittivity_at_633_nm": {"ε1": 3.6, "ε2": 26}, "interband_ε2": {"0.5 eV": 77, "0.75 eV": 52, "1 eV": 23, "1.25 eV": 23, "1.5 eV": 30, "2 eV": 26, "3 eV": 17, "5 eV": 11}, "colour_CIELAB": {"L*": 80, "a*": -3, "b*": 2, "C*": 3}, "sunlight_absorbed_by_an_opaque_piece_percent": 41, "daylight_through_a_10_nm_film_percent": 16, "absorption_of_a_small_sphere_in_water_um2_per_um3": {"400 to 700 nm": 12, "700 to 1350 nm": 4.9}, "mean_interband_ε2_from_800_to_2500_nm": 36}, "structure": {"cell": {"a": 5.164}, "sites": [["Ta", "6f", 0.2489, 0, 0.5], ["Al", "1a", 0, 0, 0], ["Ge", "1b", 0.5, 0.5, 0.5]], "relaxed_in": "r²SCAN", "starting_structure": "a guess, made by putting other elements into another crystal's structure, and relaxing or resizing it with learned potentials"}, "ground_state": {"method": "r²SCAN", "program": "dft", "energy_above_hull_meV_per_atom": 99, "magnetic_order": "none"}, "notes_on_the_results": {"notes": ["The mean ε₁ first rises through zero at 1.15 eV, but with an ε₂ of 21 that is too damped to count as a plasmon. The lowest zero that is sharp, or has little loss, is the plasmon at 20.06 eV.", "Up to 8 eV, the mean ε₂ of the transitions between bands has a local peak of 30 at 1.6 eV. It is already over 1 at 0.3 eV, the lowest energy that is looked at, so no onset is given. A clear window, in which it stays under 1 just above the plasmon, is looked for only where the plasmon lies under 5 eV.", "The absorption of a small sphere of it in water has no strong, clear peak between 0.5 and 5 eV, but rises to 43 μm² per μm³ by 5 eV. The sphere's plasmon needs ε₁ near −3.5 and a small ε₂."]}, "run_times": {"this_property": ["r²SCAN single point with independent-particle optics (8 atoms, 432 k-points, 121 bands, k·p interpolation between the k-points): 67 s on 4 vCPUs (Intel Xeon)."]}}